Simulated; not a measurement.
{"material": "amorphous Si₁O₀.₄₄N₁.₀₄ on 3C-SiC", "family": "amorphous insulators on silicon, germanium and other cubic channels", "design": {"channel": "3C-SiC", "host": "Si", "guest": null, "share": 0.5, "nitrogen": 0.7}, "what": "one periodic stack of amorphous Si₁O₀.₄₄N₁.₀₄ and 3C-SiC(001), with two interfaces", "formula": "C60N56O24Si114", "method": "A stack is periodic, with two abrupt interfaces on 3C-SiC(001), and has no native oxide, interlayer, hydrogen or fixed charge. Both of the channel's faces end in Si. The insulator has just enough extra anions to take the electrons of the faces' cut bonds. The insulator was melted and quenched between the faces by the learned potential PET-MAD, with every mass set to 25 u, under restraints that keep the channel whole, its back bonds free of anions, the anions apart and the film unpolarised. Then r²SCAN relaxed it for up to about eight steps at one k-point, with the channel's inner planes held, and lined up the two sides by the potentials at their atoms. The insulator's edges are medians over 5 cells of the glass alone, which PET-MAD quenched and r²SCAN relaxed. They are from PBE0 with 1/ε∞ of exact exchange, in one snapshot of PET-MAD's zero-point and 300 K vibrations. The channel's edges are HSE06's at r²SCAN's lattice, with the valence edge raised as spin–orbit coupling raises r²SCAN's. The code is our DFT code, but for the channel's lattice and spin–orbit shift and the glass's ε∞, which are VASP's.", "check_against_measurements": {"summary": "This method failed its check, against internal photoemission from one group on 12 channels and photoemission from seven groups on silicon. Between channels, a change in the insulator's conduction edge over the channel's valence edge was 0.68 eV off (root mean square), where 0.5 was allowed and predicting no change gives 0.70. A change of insulator was 0.69 eV off for electrons, against 0.64, and 0.87 for holes, against 0.92. Without silica, both were about twice as far off as predicting no change. Against internal photoemission, the conduction edges of insulators other than silica lay 0.5 eV too low on silicon, on average, and 0.5 eV too high on germanium. Barriers for holes were 0.7 eV too high on average, and Al₂O₃'s and HfO₂'s on silicon 0.9 to 2.3 eV too high. Nine of the alloy channels weren't compared, SiGe among them. The channel's gap, which the barrier for electrons subtracts, is unchecked, as are the density, the permittivity and the bonds.", "properties": {}}, "caveats": ["The potential feels no long-range field, and it sets where the ions near the interface end up, and so the interface's dipole. Melting eight pairs again in r²SCAN moved their mean barriers by up to 0.7 eV, and the standard errors leave that out.", "A stack has a gap if r²SCAN gives it over 0.3 eV at its one k-point. The others are averaged in, and the mean is unsound if they are the majority.", "By our own rule, a cell is partly crystallised if its cations' strongest Bragg peak is over half a perfect crystal's. Glassy ones have 0.15 to 0.4 of it, and some lie between.", "The hybrid's gaps of these glasses can miss those of real films by about 2 eV either way. Silica's is 9.9 eV against a measured 8.9 (Afanas'ev and Stesmans, 2000)."], "this_stack": {"electron_barrier_ev": 3.019, "hole_barrier_ev": 0.549, "r2scan_gap_at_one_k_point_ev": 2.137}, "mean_of_all_stacks": {"electron_barrier_ev": 3.211, "hole_barrier_ev": 0.356, "percent_with_a_gap": 80.0}, "partly_crystallised": false, "strongest_bragg_peak_of_the_cations": 0.256, "mean_atom_of_the_channel_faces": {"bonds_to_insulator_anions": 2.05, "bonds_to_insulator_cations": 0.05, "bonds_along_the_face": 0.0, "share_with_under_four_bonds": 0.0}, "largest_force_left_ev_angstrom": 0.053, "quench_ps": 14.1, "structure_from_learned_potential": {"lattice_angstrom": [[8.708, 4.354, 0.0], [-4.354, 8.708, 0.0], [0.0, 0.0, 31.375]], "sites_fractional": [["Si", 0.9639, 0.9951, 0.4185], ["Si", 0.3239, 0.1182, 0.4206], ["Si", 0.1997, 0.3939, 0.4119], ["Si", 0.4797, 0.5135, 0.4251], ["Si", 0.3893, 0.7968, 0.4202], ["Si", 0.6853, 0.8973, 0.4145], ["Si", 0.6165, 0.2117, 0.4128], ["Si", 0.8986, 0.3027, 0.4107], ["Si", 0.8091, 0.6004, 0.4156], ["Si", 0.0936, 0.6946, 0.4192], ["C", 0.2507, 0.2435, 0.38], ["C", 0.3458, 0.9538, 0.3872], ["C", 0.4428, 0.6514, 0.3837], ["C", 0.5507, 0.3597, 0.3824], ["C", 0.6488, 0.0519, 0.3809], ["C", 0.7479, 0.7479, 0.3818], ["C", 0.8504, 0.4536, 0.3791], ["C", 0.9441, 0.1457, 0.3808], ["C", 0.0424, 0.8497, 0.3856], ["C", 0.1504, 0.5505, 0.3815], ["Si", 0.0994, 0.1956, 0.3465], ["Si", 0.1962, 0.9021, 0.3497], ["Si", 0.2996, 0.6002, 0.347], ["Si", 0.4029, 0.3023, 0.347], ["Si", 0.4962, 0.0008, 0.3475], ["Si", 0.5959, 0.6968, 0.3478], ["Si", 0.6974, 0.4031, 0.3465], ["Si", 0.7973, 0.0985, 0.3453], ["Si", 0.8978, 0.7993, 0.3471], ["Si", 0.0018, 0.5014, 0.3459], ["C", 0.15, 0.05, 0.3122], ["C", 0.45, 0.15, 0.3122], ["C", 0.35, 0.45, 0.3122], ["C", 0.65, 0.55, 0.3122], ["C", 0.55, 0.85, 0.3122], ["C", 0.85, 0.95, 0.3122], ["C", 0.75, 0.25, 0.3122], ["C", 0.05, 0.35, 0.3122], ["C", 0.95, 0.65, 0.3122], ["C", 0.25, 0.75, 0.3122], ["Si", 0.0, 0.0, 0.2775], ["Si", 0.3, 0.1, 0.2775], ["Si", 0.2, 0.4, 0.2775], ["Si", 0.5, 0.5, 0.2775], ["Si", 0.4, 0.8, 0.2775], ["Si", 0.7, 0.9, 0.2775], ["Si", 0.6, 0.2, 0.2775], ["Si", 0.9, 0.3, 0.2775], ["Si", 0.8, 0.6, 0.2775], ["Si", 0.1, 0.7, 0.2775], ["C", 0.25, 0.25, 0.2429], ["C", 0.35, 0.95, 0.2429], ["C", 0.45, 0.65, 0.2429], ["C", 0.55, 0.35, 0.2429], ["C", 0.65, 0.05, 0.2429], ["C", 0.75, 0.75, 0.2429], ["C", 0.85, 0.45, 0.2429], ["C", 0.95, 0.15, 0.2429], ["C", 0.05, 0.85, 0.2429], ["C", 0.15, 0.55, 0.2429], ["Si", 0.1, 0.2, 0.2082], ["Si", 0.2, 0.9, 0.2082], ["Si", 0.3, 0.6, 0.2082], ["Si", 0.4, 0.3, 0.2082], ["Si", 0.5, 1.0, 0.2082], ["Si", 0.6, 0.7, 0.2082], ["Si", 0.7, 0.4, 0.2082], ["Si", 0.8, 0.1, 0.2082], ["Si", 0.9, 0.8, 0.2082], ["Si", 1.0, 0.5, 0.2082], ["C", 0.15, 0.05, 0.1735], ["C", 0.45, 0.15, 0.1735], ["C", 0.35, 0.45, 0.1735], ["C", 0.65, 0.55, 0.1735], ["C", 0.55, 0.85, 0.1735], ["C", 0.85, 0.95, 0.1735], ["C", 0.75, 0.25, 0.1735], ["C", 0.05, 0.35, 0.1735], ["C", 0.95, 0.65, 0.1735], ["C", 0.25, 0.75, 0.1735], ["Si", 0.0, 0.0, 0.1388], ["Si", 0.3, 0.1, 0.1388], ["Si", 0.2, 0.4, 0.1388], ["Si", 0.5, 0.5, 0.1388], ["Si", 0.4, 0.8, 0.1388], ["Si", 0.7, 0.9, 0.1388], ["Si", 0.6, 0.2, 0.1388], ["Si", 0.9, 0.3, 0.1388], ["Si", 0.8, 0.6, 0.1388], ["Si", 0.1, 0.7, 0.1388], ["C", 0.25, 0.25, 0.1041], ["C", 0.35, 0.95, 0.1041], ["C", 0.45, 0.65, 0.1041], ["C", 0.55, 0.35, 0.1041], ["C", 0.65, 0.05, 0.1041], ["C", 0.75, 0.75, 0.1041], ["C", 0.85, 0.45, 0.1041], ["C", 0.95, 0.15, 0.1041], ["C", 0.05, 0.85, 0.1041], ["C", 0.15, 0.55, 0.1041], ["Si", 0.0994, 0.196, 0.0694], ["Si", 0.2001, 0.8979, 0.0699], ["Si", 0.2986, 0.6029, 0.0698], ["Si", 0.4001, 0.303, 0.0709], ["Si", 0.4985, 0.0049, 0.0705], ["Si", 0.6001, 0.7054, 0.0695], ["Si", 0.7034, 0.4008, 0.0683], ["Si", 0.8012, 0.0975, 0.0698], ["Si", 0.9003, 0.8, 0.0687], ["Si", 0.9974, 0.4987, 0.0677], ["C", 0.1497, 0.0424, 0.0349], ["C", 0.4484, 0.1564, 0.0369], ["C", 0.3505, 0.4525, 0.0369], ["C", 0.6542, 0.5565, 0.0335], ["C", 0.549, 0.8595, 0.0356], ["C", 0.8509, 0.95, 0.0334], ["C", 0.7512, 0.2443, 0.0339], ["C", 0.047, 0.3448, 0.0324], ["C", 0.9528, 0.6509, 0.0312], ["C", 0.2486, 0.7521, 0.0335], ["Si", 0.0097, 0.9756, 0.9977], ["Si", 0.2982, 0.104, 0.0035], ["Si", 0.2059, 0.3936, 0.0024], ["Si", 0.497, 0.5113, 0.0028], ["Si", 0.4003, 0.8108, 0.0014], ["Si", 0.6891, 0.9262, 0.9995], ["Si", 0.5931, 0.2092, 0.0009], ["Si", 0.9082, 0.2575, 0.9985], ["Si", 0.7916, 0.6342, 0.9975], ["Si", 0.1085, 0.6923, 0.9957], ["Si", 0.9926, 0.4776, 0.488], ["N", 0.1657, 0.349, 0.7475], ["N", 0.3894, 0.6948, 0.846], ["O", 0.9386, 0.1955, 0.614], ["Si", 0.5975, 0.4199, 0.6387], ["N", 0.7488, 0.4297, 0.668], ["N", 0.5267, 0.0162, 0.7459], ["O", 0.6632, 0.3843, 0.8987], ["N", 0.8257, 0.5766, 0.9469], ["O", 0.774, 0.8656, 0.7249], ["Si", 0.8069, 0.4285, 0.9207], ["Si", 0.2491, 0.7656, 0.5826], ["N", 0.0575, 0.472, 0.817], ["N", 0.4283, 0.5151, 0.9086], ["Si", 0.7798, 0.7717, 0.8439], ["N", 0.3459, 0.7429, 0.6264], ["Si", 0.168, 0.3755, 0.5402], ["N", 0.2661, 0.1658, 0.4717], ["Si", 0.3932, 0.2983, 0.4845], ["N", 0.0465, 0.3449, 0.4401], ["N", 0.2345, 0.7465, 0.4496], ["O", 0.1463, 0.6784, 0.7729], ["O", 0.0181, 0.8259, 0.7183], ["Si", 0.2527, 0.5429, 0.9197], ["N", 0.682, 0.6123, 0.7397], ["Si", 0.5125, 0.3598, 0.9205], ["N", 0.7579, 0.2739, 0.4438], ["O", 0.5303, 0.7682, 0.685], ["N", 0.0609, 0.8325, 0.9617], ["N", 0.4834, 0.8977, 0.8997], ["Si", 0.8205, 0.5566, 0.6273], ["N", 0.4374, 0.008, 0.6598], ["Si", 0.4107, 0.5664, 0.8064], ["O", 0.5623, 0.5278, 0.8263], ["Si", 0.52, 0.9536, 0.793], ["Si", 0.9392, 0.8443, 0.5944], ["O", 0.4819, 0.1611, 0.4407], ["O", 0.96, 0.4724, 0.6109], ["N", 0.954, 0.5206, 0.7351], ["Si", 0.1031, 0.4654, 0.71], ["N", 0.956, 0.6204, 0.4483], ["N", 0.4399, 0.6081, 0.4774], ["N", 0.6738, 0.5076, 0.5955], ["Si", 0.3613, 0.8576, 0.8648], ["O", 0.311, 0.16, 0.7109], ["N", 0.3408, 0.4107, 0.4436], ["Si", 0.068, 0.8131, 0.9024], ["N", 0.195, 0.1999, 0.8327], ["N", 0.184, 0.9122, 0.873], ["N", 0.3313, 0.4111, 0.8203], ["Si", 0.7814, 0.7289, 0.9224], ["N", 0.3412, 0.3397, 0.5351], ["Si", 0.7437, 0.5891, 0.5513], ["O", 0.4509, 0.6609, 0.9795], ["N", 0.4841, 0.5123, 0.673], ["Si", 0.06, 0.4962, 0.8699], ["N", 0.8943, 0.8134, 0.887], ["Si", 0.8045, 0.5406, 0.7066], ["Si", 0.8411, 0.0645, 0.6175], ["Si", 0.1784, 0.3508, 0.8], ["O", 0.3216, 0.7381, 0.5379], ["N", 0.8192, 0.4789, 0.5131], ["O", 0.7028, 0.1245, 0.6394], ["O", 0.0991, 0.9764, 0.7897], ["Si", 0.3361, 0.5812, 0.6511], ["O", 0.2508, 0.2486, 0.9781], ["Si", 0.5821, 0.7016, 0.48], ["N", 0.2704, 0.8846, 0.725], ["N", 0.4072, 0.6344, 0.7544], ["N", 0.5406, 0.3604, 0.9743], ["N", 0.1782, 0.5386, 0.9699], ["Si", 0.7413, 0.7634, 0.7647], ["N", 0.0325, 0.3023, 0.5158], ["Si", 0.4759, 0.848, 0.6418], ["O", 0.3351, 0.4968, 0.6067], ["Si", 0.2567, 0.7084, 0.7347], ["O", 0.8216, 0.9407, 0.4412], ["N", 0.677, 0.6889, 0.8811], ["N", 0.0977, 0.8195, 0.5823], ["Si", 0.3508, 0.3356, 0.5903], ["N", 0.8287, 0.9683, 0.5697], ["O", 0.5593, 0.3391, 0.4942], ["Si", 0.3129, 0.2927, 0.8634], ["N", 0.6595, 0.7312, 0.5274], ["Si", 0.5444, 0.0967, 0.6274], ["N", 0.4237, 0.2227, 0.9001], ["N", 0.6602, 0.8512, 0.8066], ["Si", 0.9986, 0.5975, 0.7828], ["N", 0.8514, 0.6643, 0.6696], ["N", 0.3552, 0.9674, 0.9727], ["N", 0.5497, 0.8396, 0.4464], ["Si", 0.4772, 0.0199, 0.9344], ["N", 0.3736, 0.9671, 0.8213], ["Si", 0.0353, 0.3266, 0.6228], ["O", 0.8503, 0.3203, 0.9555], ["N", 0.1286, 0.6423, 0.8937], ["Si", 0.3948, 0.0147, 0.7132], ["Si", 0.159, 0.221, 0.7107], ["N", 0.8273, 0.7056, 0.5862], ["N", 0.093, 0.3337, 0.6738], ["Si", 0.2027, 0.022, 0.8282], ["Si", 0.8837, 0.8258, 0.6872], ["N", 0.8685, 0.7035, 0.8003], ["O", 0.0592, 0.0896, 0.7167], ["N", 0.9064, 0.9247, 0.6439], ["N", 0.5675, 0.9178, 0.5991], ["N", 0.145, 0.5367, 0.5123], ["Si", 0.7029, 0.4032, 0.4786], ["N", 0.6217, 0.0664, 0.9673], ["O", 0.1902, 0.3986, 0.8931], ["N", 0.1747, 0.3088, 0.5913], ["N", 0.6633, 0.5573, 0.4476], ["N", 0.2122, 0.5959, 0.6918], ["Si", 0.698, 0.8488, 0.5685], ["Si", 0.1099, 0.9466, 0.7386], ["Si", 0.0948, 0.2036, 0.4764], ["O", 0.0338, 0.0574, 0.4611], ["O", 0.9673, 0.1176, 0.9741], ["O", 0.9157, 0.4333, 0.8828], ["Si", 0.525, 0.6123, 0.8709], ["Si", 0.5298, 0.6246, 0.7139], ["N", 0.4927, 0.2702, 0.6174], ["Si", 0.2784, 0.6486, 0.4948], ["N", 0.736, 0.7885, 0.971]]}, "structure_after_r2scan": {"lattice_angstrom": [[8.708, 4.354, 0.0], [-4.354, 8.708, 0.0], [0.0, 0.0, 31.375]], "sites_fractional": [["Si", 0.9668, 0.9939, 0.4179], ["Si", 0.3237, 0.1163, 0.4199], ["Si", 0.2015, 0.3932, 0.4117], ["Si", 0.4826, 0.5123, 0.4249], ["Si", 0.3927, 0.7953, 0.42], ["Si", 0.6883, 0.8956, 0.4144], ["Si", 0.618, 0.21, 0.4126], ["Si", 0.9006, 0.301, 0.4104], ["Si", 0.8131, 0.5996, 0.4154], ["Si", 0.0967, 0.6937, 0.4192], ["C", 0.2511, 0.2427, 0.3796], ["C", 0.3476, 0.9529, 0.3869], ["C", 0.4448, 0.6505, 0.3834], ["C", 0.5521, 0.358, 0.3824], ["C", 0.6497, 0.0504, 0.3809], ["C", 0.7499, 0.7468, 0.3815], ["C", 0.852, 0.4526, 0.3789], ["C", 0.946, 0.1446, 0.3804], ["C", 0.0446, 0.8489, 0.3853], ["C", 0.1516, 0.55, 0.3813], ["Si", 0.1001, 0.1956, 0.3463], ["Si", 0.1974, 0.9014, 0.3496], ["Si", 0.3006, 0.6001, 0.3471], ["Si", 0.4033, 0.3019, 0.347], ["Si", 0.4971, 0.0008, 0.3476], ["Si", 0.5971, 0.6964, 0.3479], ["Si", 0.6984, 0.4029, 0.3466], ["Si", 0.7981, 0.0983, 0.3454], ["Si", 0.899, 0.7994, 0.3472], ["Si", 0.0026, 0.5013, 0.346], ["C", 0.15, 0.05, 0.3122], ["C", 0.45, 0.15, 0.3122], ["C", 0.35, 0.45, 0.3122], ["C", 0.65, 0.55, 0.3122], ["C", 0.55, 0.85, 0.3122], ["C", 0.85, 0.95, 0.3122], ["C", 0.75, 0.25, 0.3122], ["C", 0.05, 0.35, 0.3122], ["C", 0.95, 0.65, 0.3122], ["C", 0.25, 0.75, 0.3122], ["Si", 0.0, 0.0, 0.2775], ["Si", 0.3, 0.1, 0.2775], ["Si", 0.2, 0.4, 0.2775], ["Si", 0.5, 0.5, 0.2775], ["Si", 0.4, 0.8, 0.2775], ["Si", 0.7, 0.9, 0.2775], ["Si", 0.6, 0.2, 0.2775], ["Si", 0.9, 0.3, 0.2775], ["Si", 0.8, 0.6, 0.2775], ["Si", 0.1, 0.7, 0.2775], ["C", 0.25, 0.25, 0.2429], ["C", 0.35, 0.95, 0.2429], ["C", 0.45, 0.65, 0.2429], ["C", 0.55, 0.35, 0.2429], ["C", 0.65, 0.05, 0.2429], ["C", 0.75, 0.75, 0.2429], ["C", 0.85, 0.45, 0.2429], ["C", 0.95, 0.15, 0.2429], ["C", 0.05, 0.85, 0.2429], ["C", 0.15, 0.55, 0.2429], ["Si", 0.1, 0.2, 0.2082], ["Si", 0.2, 0.9, 0.2082], ["Si", 0.3, 0.6, 0.2082], ["Si", 0.4, 0.3, 0.2082], ["Si", 0.5, 1.0, 0.2082], ["Si", 0.6, 0.7, 0.2082], ["Si", 0.7, 0.4, 0.2082], ["Si", 0.8, 0.1, 0.2082], ["Si", 0.9, 0.8, 0.2082], ["Si", 1.0, 0.5, 0.2082], ["C", 0.15, 0.05, 0.1735], ["C", 0.45, 0.15, 0.1735], ["C", 0.35, 0.45, 0.1735], ["C", 0.65, 0.55, 0.1735], ["C", 0.55, 0.85, 0.1735], ["C", 0.85, 0.95, 0.1735], ["C", 0.75, 0.25, 0.1735], ["C", 0.05, 0.35, 0.1735], ["C", 0.95, 0.65, 0.1735], ["C", 0.25, 0.75, 0.1735], ["Si", 0.0, 0.0, 0.1388], ["Si", 0.3, 0.1, 0.1388], ["Si", 0.2, 0.4, 0.1388], ["Si", 0.5, 0.5, 0.1388], ["Si", 0.4, 0.8, 0.1388], ["Si", 0.7, 0.9, 0.1388], ["Si", 0.6, 0.2, 0.1388], ["Si", 0.9, 0.3, 0.1388], ["Si", 0.8, 0.6, 0.1388], ["Si", 0.1, 0.7, 0.1388], ["C", 0.25, 0.25, 0.1041], ["C", 0.35, 0.95, 0.1041], ["C", 0.45, 0.65, 0.1041], ["C", 0.55, 0.35, 0.1041], ["C", 0.65, 0.05, 0.1041], ["C", 0.75, 0.75, 0.1041], ["C", 0.85, 0.45, 0.1041], ["C", 0.95, 0.15, 0.1041], ["C", 0.05, 0.85, 0.1041], ["C", 0.15, 0.55, 0.1041], ["Si", 0.0995, 0.1958, 0.0692], ["Si", 0.2007, 0.8974, 0.0697], ["Si", 0.2991, 0.6024, 0.0695], ["Si", 0.4004, 0.3024, 0.0707], ["Si", 0.4988, 0.0042, 0.0702], ["Si", 0.6003, 0.7053, 0.0692], ["Si", 0.7034, 0.4008, 0.0682], ["Si", 0.8017, 0.0977, 0.0695], ["Si", 0.9001, 0.7997, 0.0685], ["Si", 0.9977, 0.4987, 0.0676], ["C", 0.1506, 0.042, 0.035], ["C", 0.449, 0.1557, 0.0369], ["C", 0.3512, 0.4517, 0.0369], ["C", 0.6547, 0.5567, 0.0336], ["C", 0.5496, 0.8589, 0.0353], ["C", 0.851, 0.9498, 0.0334], ["C", 0.7527, 0.2449, 0.0338], ["C", 0.0472, 0.345, 0.0326], ["C", 0.953, 0.6506, 0.0313], ["C", 0.2493, 0.7518, 0.0335], ["Si", 0.0109, 0.9755, 0.9977], ["Si", 0.299, 0.1029, 0.0034], ["Si", 0.2061, 0.3931, 0.0027], ["Si", 0.498, 0.5106, 0.003], ["Si", 0.401, 0.8112, 0.0009], ["Si", 0.6896, 0.9255, 0.999], ["Si", 0.5947, 0.2077, 0.0012], ["Si", 0.9095, 0.2592, 0.9984], ["Si", 0.7925, 0.6332, 0.9976], ["Si", 0.109, 0.6919, 0.9956], ["Si", 0.9988, 0.4743, 0.4875], ["N", 0.1758, 0.3395, 0.7474], ["N", 0.3982, 0.6891, 0.8455], ["O", 0.9515, 0.1841, 0.6145], ["Si", 0.6088, 0.4098, 0.6379], ["N", 0.7604, 0.4202, 0.667], ["N", 0.5395, 0.008, 0.7453], ["O", 0.6671, 0.382, 0.8993], ["N", 0.8269, 0.5753, 0.9471], ["O", 0.7867, 0.8551, 0.7238], ["Si", 0.812, 0.4286, 0.9202], ["Si", 0.2595, 0.7596, 0.5817], ["N", 0.0673, 0.4645, 0.8166], ["N", 0.4312, 0.5092, 0.9087], ["Si", 0.7874, 0.7636, 0.8431], ["N", 0.3561, 0.7326, 0.6255], ["Si", 0.1752, 0.3692, 0.5398], ["N", 0.267, 0.1643, 0.4705], ["Si", 0.3978, 0.2934, 0.4827], ["N", 0.0482, 0.3437, 0.4401], ["N", 0.2392, 0.7436, 0.4494], ["O", 0.1582, 0.6683, 0.7721], ["O", 0.0309, 0.8171, 0.7175], ["Si", 0.255, 0.5384, 0.9201], ["N", 0.6938, 0.6025, 0.7388], ["Si", 0.5174, 0.3569, 0.9215], ["N", 0.7602, 0.2709, 0.4431], ["O", 0.5389, 0.7576, 0.6845], ["N", 0.0635, 0.8322, 0.9615], ["N", 0.488, 0.8958, 0.8999], ["Si", 0.8318, 0.5455, 0.6266], ["N", 0.4489, 0.9983, 0.6595], ["Si", 0.4199, 0.5594, 0.806], ["O", 0.571, 0.5209, 0.8265], ["Si", 0.5294, 0.9428, 0.7919], ["Si", 0.9496, 0.8351, 0.593], ["O", 0.4826, 0.1613, 0.4412], ["O", 0.9708, 0.4615, 0.6098], ["N", 0.9661, 0.5126, 0.7344], ["Si", 0.1154, 0.4574, 0.7096], ["N", 0.96, 0.6186, 0.4481], ["N", 0.445, 0.6031, 0.477], ["N", 0.684, 0.4982, 0.5948], ["Si", 0.3696, 0.8518, 0.8643], ["O", 0.3245, 0.1522, 0.7115], ["N", 0.3437, 0.409, 0.4428], ["Si", 0.0733, 0.8098, 0.9019], ["N", 0.2041, 0.1927, 0.8332], ["N", 0.1915, 0.9058, 0.872], ["N", 0.3401, 0.4039, 0.8208], ["Si", 0.7852, 0.728, 0.9223], ["N", 0.3478, 0.3306, 0.5338], ["Si", 0.7515, 0.5816, 0.5507], ["O", 0.4512, 0.6599, 0.9796], ["N", 0.4956, 0.5013, 0.6723], ["Si", 0.0661, 0.4928, 0.8691], ["N", 0.8995, 0.8092, 0.8865], ["Si", 0.8167, 0.5308, 0.7058], ["Si", 0.8517, 0.0546, 0.6172], ["Si", 0.1883, 0.3429, 0.7999], ["O", 0.3322, 0.7339, 0.5369], ["N", 0.8252, 0.473, 0.512], ["O", 0.713, 0.1142, 0.6386], ["O", 0.112, 0.971, 0.7881], ["Si", 0.3481, 0.5704, 0.6503], ["O", 0.2513, 0.2481, 0.9787], ["Si", 0.5864, 0.6974, 0.4798], ["N", 0.2833, 0.8759, 0.7245], ["N", 0.4187, 0.6252, 0.754], ["N", 0.5434, 0.3595, 0.9751], ["N", 0.1792, 0.5375, 0.9702], ["Si", 0.7525, 0.7542, 0.7636], ["N", 0.038, 0.2994, 0.5157], ["Si", 0.4851, 0.8382, 0.6414], ["O", 0.3478, 0.4862, 0.6059], ["Si", 0.2686, 0.6997, 0.7338], ["O", 0.8249, 0.9394, 0.4406], ["N", 0.6824, 0.685, 0.8808], ["N", 0.1083, 0.8142, 0.58], ["Si", 0.3606, 0.326, 0.5889], ["N", 0.8377, 0.96, 0.5691], ["O", 0.5633, 0.3384, 0.493], ["Si", 0.3198, 0.2867, 0.864], ["N", 0.6664, 0.724, 0.527], ["Si", 0.5548, 0.0856, 0.6264], ["N", 0.4297, 0.2158, 0.902], ["N", 0.6713, 0.8424, 0.8056], ["Si", 0.0096, 0.5893, 0.782], ["N", 0.8646, 0.6536, 0.6687], ["N", 0.357, 0.9679, 0.9722], ["N", 0.5537, 0.8367, 0.4463], ["Si", 0.4777, 0.0235, 0.933], ["N", 0.3839, 0.9614, 0.8208], ["Si", 0.0469, 0.3167, 0.6224], ["O", 0.857, 0.3194, 0.9544], ["N", 0.1337, 0.6384, 0.8935], ["Si", 0.4071, 0.0061, 0.7128], ["Si", 0.1722, 0.2128, 0.7101], ["N", 0.8376, 0.6967, 0.585], ["N", 0.1065, 0.3259, 0.6733], ["Si", 0.2126, 0.0154, 0.8273], ["Si", 0.8971, 0.815, 0.6861], ["N", 0.8791, 0.6951, 0.7998], ["O", 0.0729, 0.0805, 0.7145], ["N", 0.9174, 0.9136, 0.6428], ["N", 0.5763, 0.9085, 0.5985], ["N", 0.152, 0.5318, 0.5119], ["Si", 0.707, 0.4006, 0.4777], ["N", 0.6222, 0.0662, 0.9672], ["O", 0.1936, 0.3932, 0.8935], ["N", 0.1846, 0.2993, 0.5904], ["N", 0.6674, 0.5551, 0.4471], ["N", 0.2248, 0.5869, 0.6911], ["Si", 0.7072, 0.8407, 0.5679], ["Si", 0.123, 0.9388, 0.7371], ["Si", 0.097, 0.2003, 0.4762], ["O", 0.0368, 0.0548, 0.4606], ["O", 0.9684, 0.1181, 0.975], ["O", 0.9181, 0.4377, 0.8816], ["Si", 0.5314, 0.6054, 0.8709], ["Si", 0.5412, 0.6134, 0.7132], ["N", 0.503, 0.2587, 0.6158], ["Si", 0.2838, 0.6448, 0.4944], ["N", 0.7388, 0.7877, 0.9709]]}, "definitions": "The barrier for holes is the channel's valence edge less the insulator's, and that for electrons is the insulator's conduction edge less the channel's. By our own rule, the glass's valence edge passes over one filled level for every 20 anions, which in oxides usually puts it 0.2 to 0.7 eV under the highest, and with nitrogen can put it further. Its conduction edge passes over up to as many empty levels that are spread over fewer than ten atoms.", "run_times": ["r²SCAN and HSE06 on the channel's crystal in our DFT code (8 atoms): 9 s on 16 vCPUs (AMD EPYC).", "melt, quench and vibrations of the glass with PET-MAD, 6 runs (129 atoms): 2,822 to 3,154 s each on 4 vCPUs (AMD EPYC).", "r²SCAN relaxation of the glass in our DFT code, 5 runs (129 atoms): 83 to 142 s each on 16 vCPUs (AMD EPYC, Intel Xeon).", "levels of the glass in our DFT code, once with HSE06 and twice with dielectric-dependent PBE0, 5 runs (129 atoms): 141 to 441 s each on 16 vCPUs (AMD EPYC, Intel Xeon).", "r²SCAN relaxation of the glass in our DFT code, with no result: 363 s on 16 vCPUs (Intel Xeon).", "melt and quench of the insulator on the channel with PET-MAD, 10 runs (254 atoms): 746 to 1,854 s each on 16 vCPUs (AMD EPYC, Intel Xeon).", "r²SCAN relaxation of the stack in our DFT code, 10 runs (254 atoms): 53 to 211 s each on 16 vCPUs (AMD EPYC, Intel Xeon)."]}